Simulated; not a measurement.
{"formula": "Re7B3", "space_group": "P6_3mc", "property": "optical response and colour of a metal", "method": {"name": "r²SCAN", "program": "dft", "known_error": "In our tests on 21 metals, its reflectance near 633 nm missed the measured one by 4 percentage points in the median, but by 19 to 28 in copper, TiN and AuAl₂, and in an earlier test by 38 in VN."}, "notes": ["The spectrum is that of independent particles, without local fields or spin–orbit coupling. The free electrons' damping isn't calculated, but taken as 0.1 eV. The transitions between bands are smeared by 0.1 eV, and their lifetimes, which would smooth peaks and dips, are left out.", "A reflectance is a flat surface's at normal incidence, and the colour is that of its mirror reflection in daylight. They and ε are means over polarisations. The film is free-standing and has that mean ε, and the sunlight is AM1.5G. The sphere is far smaller than the wavelength, and a value for a range is a mean over photon energy.", "The lowest plasmon is taken as the first energy at which ε₁ rises through zero with an ε₂ under 2, or under 5 if that zero is sharp."], "structure": {"cell": {"a": 7.5, "c": 4.888}, "sites": [["Re", "2b", "1/3", "2/3", 0], ["Re", "6c", 0.1227, 0.8773, 0.1665], ["Re", "6c", 0.4544, 0.5456, 0.4632], ["B", "6c", 0.1898, 0.8102, 0.7549]], "relaxed_in": "r²SCAN", "starting_structure": "a calculated one from the Materials Project"}, "values": {"unscreened_plasma_energy_of_free_electrons_eV": 3.16, "least_unscreened_plasma_energy_over_polarisations_eV": 3.09, "polarisation_of_plasmon_and_onset": "none, as they are those of the mean ε", "lowest_plasmon_eV": null, "interband_onset_eV": null, "reflectance_percent": {"450 nm": 53, "550 nm": 57, "633 nm": 60, "650 nm": 60}, "permittivity_at_633_nm": {"ε1": 1.4, "ε2": 31}, "interband_ε2": {"0.5 eV": 85, "0.75 eV": 87, "1 eV": 62, "1.25 eV": 42, "1.5 eV": 42, "2 eV": 30, "3 eV": 22, "5 eV": 15}, "colour_CIELAB": {"L*": 80, "a*": 1, "b*": 4, "C*": 4}, "sunlight_absorbed_by_an_opaque_piece_percent": 38, "daylight_through_a_10_nm_film_percent": 16, "width_of_hyperbolic_range_eV": 0.0, "absorption_of_a_small_sphere_in_water_um2_per_um3": {"400 to 700 nm": 10, "700 to 1350 nm": 3.2}, "mean_interband_ε2_from_800_to_2500_nm": 61}, "ground_state": {"method": "r²SCAN", "program": "dft", "energy_above_hull_meV_per_atom": 12, "magnetic_order": "none"}, "notes_on_the_results": {"notes": ["The free electrons' plasma energy is 3.16 eV (3.1 across c and 3.3 along c). The mean ε₁ first rises through zero at 0.49 eV, but with an ε₂ of 95 that is too damped to count as a plasmon. The mean ε has no plasmon up to 24 eV.", "The mean ε₂ of the transitions between bands is already over 1 at 0.3 eV, the lowest energy that is looked at, so no onset is given.", "At 633 nm, depending on the polarisation, it reflects 59% across c and 62% along c, a contrast of 3 points.", "The absorption of a small sphere of it in water has no strong, clear peak between 0.5 and 5 eV, but rises to 36 μm² per μm³ by 5 eV. The sphere's plasmon needs ε₁ near −3.5 and a small ε₂.", "From 0.83 eV to 1.78 eV, ε₁ is negative for one polarisation and positive for another, and that is the widest of several such stretches. But to count as hyperbolic it has to be larger in size than ε₂ in both, and no such range is 0.05 eV wide. Within that stretch it comes nearest at 1.12 eV, where ε is −15 + 54i across c and 19 + 41i along c."]}, "run_times": {"this_property": ["r²SCAN single point with independent-particle optics (20 atoms, 324 k-points, 263 bands, k·p interpolation between the k-points): 4.2 min on 4 vCPUs (AMD EPYC)."]}}